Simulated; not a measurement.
{"formula": "Hf3AlB4", "space_group": "Pmmm", "property": "orbital make-up of the electronic states", "method": {"name": "r²SCAN, with Löwdin's projections of the states", "program": "our DFT code", "known_error": "In our tests on 61 crystals, our DFT code and VASP agreed within 0.05 eV on a centre and 1 point on a share nine times in ten, but another choice of orbitals often changes a share by 10 to 60% of itself, and typically moves a centre by 0.1 eV, or by 0.3 for an early metal's d and 0.7 for a metal's p."}, "notes": ["Our DFT code projects the states on free atoms' orbitals, made orthogonal by Löwdin's method, and our own script averages over energy, so counts and shares are approximate.", "A shell's centre is the mean energy of the middle 80% of its filled states, over all its element's atoms, and its marks are the means around their 10% and 90% points. Its count includes its share of the bonds, so a formally empty shell has one too.", "Energies are from the Fermi level, and states are counted down to −17 eV. A shell may have gaps between its marks, so its centre is a mean and needn't be a level. Weight in a distant band can pull a mark far out, and the centre too.", "Densities of states are of both spins, and are converged to about 5%, except beside narrow peaks and in dips. Those at the Fermi level are averaged over about 0.1 eV, so beside a steep edge they take in its tail.", "The rest of the states lies in shells that aren't named, such as most elements' outer s, or in no orbital, as between the atoms. Most metals' empty p shells aren't projected on, so their neighbours' counts and shares take in part of that weight.", "These states are calculated without spin–orbit coupling, which would split Hf 5d."], "structure": {"cell": {"a": 3.149, "b": 3.523, "c": 8.574}, "sites": [["Hf", "1a", 0, 0, 0], ["Hf", "2s", 0.5, 0, 0.3093], ["Al", "1g", 0, 0.5, 0.5], ["B", "2r", 0, 0.5, 0.2136], ["B", "2t", 0.5, 0.5, 0.1086]], "relaxed_in": "r²SCAN", "starting_structure": "a calculated one from the Open Quantum Materials Database"}, "values": {"filled_shells": {"Hf 5d": {"electrons_per_atom": 3.1, "centre_eV": -3.6, "lower_mark_eV": -8.6, "upper_mark_eV": -0.9}, "Al 3p": {"electrons_per_atom": 2.1, "centre_eV": -3.9, "lower_mark_eV": -8.1, "upper_mark_eV": -1.9}, "B 2p": {"electrons_per_atom": 2.5, "centre_eV": -4.85, "lower_mark_eV": -9.3, "upper_mark_eV": -2.2}}, "states_at_the_fermi_level_per_eV_per_atom": 0.26, "mean_states_per_eV_per_atom_in_ranges_from_the_fermi_level": {"−1.5 to 0 eV": 0.18, "−0.3 to 0 eV": 0.19, "0 to 0.3 eV": 0.35, "0 to 1.5 eV": 0.37}, "shares_at_the_fermi_level_percent": {"Hf 5d": 64, "B 2p": 18, "Al 3p": 8, "the rest": 10}, "states_at_the_fermi_level_per_eV_per_atom_of_its_element": {"Hf 5d": 0.45, "Al 3p": 0.17, "B 2p": 0.092}}, "ground_state": {"method": "r²SCAN", "program": "our DFT code", "energy_above_hull_meV_per_atom": 76, "magnetic_order": "none"}, "notes_on_the_results": {"notes": ["Within 1.5 eV of the Fermi level the density of states, per eV and atom and averaged over about 0.1 eV, is highest (0.46) at +1.15 eV. Within 1.5 eV of the Fermi level it is lowest (0.14) at −1.15 eV."]}, "run_times": {"this_property": ["Our DFT code, r²SCAN single point with density of states (8 atoms, 440 k-points, 3,192-point k-mesh for the density of states): 12 s on 16 vCPUs (AMD EPYC)."]}}